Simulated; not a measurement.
{"formula": "Y4CrOS6", "space_group": "Pmn2_1", "property": "effective masses", "method": {"name": "r²SCAN without spin–orbit coupling or phonons, as the bare bands' conductivity masses, averaged over each edge's carriers at 300 K", "program": "The DFT code and BoltzTraP2 26.3.1", "known_error": "We have no test on magnets or on bands as narrow as its electrons' and holes', whose masses depend strongly on the functional, and whose real carriers often hop as small polarons."}, "notes": ["A carrier's mass is the harmonic mean over directions.", "The distance to the next band is the least at one k-point, among the states within 0.1 eV of the edge.", "A density-of-states mass is that of one band with both spins which would hold as many carriers.", "The moments are held in their order, which a real crystal may have lost at 300 K. Another order, even of nearly the same energy, can halve or double a heavy mass.", "Values are capped at 50 mₑ. A heavier mass is only rough, and the interpolation's noise can make it far too light.", "Coordinates of k are in the reciprocal axes of the conventional cell.", "The remaining notes are on the crystal's structure and ground state.", "r²SCAN can choose the wrong magnetic order, or give one to a crystal that really has none.", "r²SCAN puts the magnetic metals Cr, Fe and Co too low in energy beside many of their compounds, so this crystal's energy above the hull may be too high."], "caution": "Some of these results are doubtful; see the notes after them.", "structure": {"cell": {"a": 9.067, "b": 15.716, "c": 6.538}, "sites": [["Y", "2a", 0, 0.0496, 0], ["Y", "2a", 0, 0.45, 0.4601], ["Y", "2a", 0, 0.5836, 0.9908], ["Y", "2a", 0, 0.8996, 0.5306], ["Y", "4b", 0.1999, 0.6506, 0.4628], ["Y", "4b", 0.2072, 0.8545, 0.9946], ["Cr", "2a", 0, 0.252, 0.8199], ["Cr", "2a", 0, 0.2531, 0.3192], ["O", "2a", 0, 0.5823, 0.3333], ["O", "2a", 0, 0.9162, 0.8688], ["S", "2a", 0, 0.1256, 0.6175], ["S", "2a", 0, 0.3772, 0.0533], ["S", "2a", 0, 0.7171, 0.7374], ["S", "2a", 0, 0.7779, 0.2473], ["S", "4b", 0.1858, 0.1873, 0.0983], ["S", "4b", 0.187, 0.3113, 0.5658], ["S", "4b", 0.1942, 0.9818, 0.2902], ["S", "4b", 0.2008, 0.5176, 0.7358]], "relaxed_in": "r²SCAN", "starting_structure": "a guess, made by putting other elements into another crystal's structure, and relaxing or resizing it with learned potentials"}, "values": {"electron_mass_mₑ": 4.5, "electron_masses_by_direction_mₑ": {"along c": 2.2, "along a": 5.4, "along b": 26}, "electron_density_of_states_mass_mₑ": 2.6, "effective_density_of_conduction_states_at_300_K_per_cm3": 1e+20, "conduction_bottom_at": "Γ", "distance_to_the_next_conduction_band_of_its_spin_eV": 0.0, "distance_to_the_conduction_bottom_of_the_other_spin_eV": 0.07, "hole_mass_mₑ": 5.4, "hole_masses_by_direction_mₑ": {"along c": 2.8, "along a": 5.6, "along b": "over 50"}, "hole_density_of_states_mass_mₑ": 4.3, "effective_density_of_valence_states_at_300_K_per_cm3": 2.3e+20, "valence_top_at": "zone-boundary point k = (0, 0, 0.5)", "distance_to_the_next_valence_band_of_its_spin_eV": 0.0, "distance_to_the_valence_top_of_the_other_spin_eV": 0.05}, "ground_state": {"method": "r²SCAN", "program": "dft", "energy_above_hull_meV_per_atom": 60, "magnetic_order": "ferrimagnetic"}, "notes_on_the_results": {"notes": ["Holes, whose edge lies at the zone-boundary point k = (0, 0, 0.5): 2.75 mₑ along c, 5.59 along a and 79 along b, with a harmonic mean of 5.41. Their density-of-states mass, that of one band with both spins which would hold as many carriers as all their valleys do, is 4.34 mₑ. Two bands of one spin meet at the edge. The other spin's edge lies about 0.05 eV lower.", "The gap of these bands, 0.52 eV, is well under HSE06's, 2.01, but HSE06 can overstate the gaps of such compounds, so either may be the nearer.", "The real crystal may be a metal, without these band edges.", "The remaining notes are on the crystal's structure and ground state.", "The crystal's relaxation began in space group P6_3mc with 24 atoms in the primitive cell, and didn't keep that symmetry.", "Its opposed Cr moments are equal, as in an antiferromagnet, and it counts as ferrimagnetic only because no symmetry relates their sites.", "Against the structure on which the magnetic orders were first compared, the lowest one's relaxation shifts atoms by up to 0.30 Å.", "Without a U, the gap in r²SCAN of a compound with moments on an open d shell can be several times too narrow."]}, "run_times": {"this_property": ["r²SCAN single point with band energies, 6 runs (48 atoms, 40 k-points, spin-polarised): from 60 s (bands at 1 k-point) to 12 min (bands at 320 k-points) on 16 vCPUs (AMD EPYC), summing to 34 min.", "BoltzTraP2, band interpolation and Boltzmann transport (48 atoms, 8 bands, 162 irreducible k-points): 6 s on 4 vCPUs (Intel Xeon).", "Together these used 9.1 vCPU-hours."]}}